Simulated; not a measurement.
{"formula": "CaZrIr", "space_group": "P4/nmm", "property": "Bader charges", "method": {"name": "r²SCAN, with Bader's analysis of the density", "program": "our DFT code", "known_error": "In our tests on over 100 crystals, our DFT code's and VASP's mean charges of an element differed by 0.01 e in the median, and by about 0.3 e at most, in perchlorates, where our DFT code's match a calculation with all the electrons."}, "notes": ["A Bader charge is not an oxidation state: in a salt it's usually smaller, and in an alloy it also counts how the atoms share the space.", "Our own script averages the atoms' charges, and gives any maximum of the density on a bond between two like atoms of a non-metal or metalloid to those atoms.", "Electrons between the atoms, as in an electride, count as an atom's unless the density has a maximum there.", "The values leave out spin–orbit coupling."], "structure": {"origin_choice": 2, "cell": {"a": 4.593, "c": 7.023}, "sites": [["Ca", "2c", 0.25, 0.25, 0.3705], ["Zr", "2a", 0.75, 0.25, 0], ["Ir", "2c", 0.25, 0.25, 0.8078]], "relaxed_in": "r²SCAN", "starting_structure": "a calculated one from the Alexandria database"}, "values": {"mean_charges_e": {"Ca": 1.33, "Zr": 1.39, "Ir": -2.72}, "mean_basin_volumes_Å3": {"Ca": 16.5, "Zr": 15.9, "Ir": 41.7}}, "ground_state": {"method": "r²SCAN", "program": "our DFT code", "energy_above_hull_meV_per_atom": 18, "magnetic_order": "none"}, "run_times": {"this_property": ["Our DFT code, r²SCAN single point with Bader charges (6 atoms, 576 k-points): 17 s on 4 vCPUs (AMD EPYC)."]}}